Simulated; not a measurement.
{"formula": "MgCdSi2As4", "space_group": "I-4", "property": "point defect", "of": {"defect": "Mg on Cd's site"}, "method": {"name": "r²SCAN supercell at one k-point, searched from several starting structures in PBEsol, corrected for its size, and set against HSE06's band edges", "program": "VASP 6.6.1, with our DFT code for the band edges and the permittivity, and pydefect 0.10.1 for the correction"}, "notes": ["Charges from +2 to −2 were calculated, in a supercell of 48 atoms whose images lie 10.8 Å apart. There, at one mean-value k-point, away from Γ, VASP relaxed 15 defect structures with PBEsol, and then, with r²SCAN, the best at each charge that the defect held. A relaxation stops, often at its first step in the second functional, once it is predicted to gain under 4 meV more in the first or 8 meV in the second, and that gain is counted. One that runs out of steps may have up to 50 meV left. The size correction (after Kumagai and Oba) uses a static permittivity of 12.0 to 12.3 by axis.", "An electron that might trap itself beside it wasn't sought. Only the nearest neighbours are listed, so longer bonds may be left out.", "The remaining notes are on the crystal's structure and ground state.", "The gap in r²SCAN is typically 20 to 30% too narrow, by our tests."], "structure": {"cell": {"a": 5.913, "c": 10.823}, "sites": [["Mg", "2a", 0, 0, 0], ["Cd", "2c", 0, 0.5, 0.25], ["Si", "2b", 0, 0, 0.5], ["Si", "2d", 0, 0.5, 0.75], ["As", "8g", 0.2114, 0.2535, 0.6229]], "relaxed_in": "r²SCAN", "starting_structure": "a calculated one from the Open Quantum Materials Database"}, "values": {"host_band_gap_eV": 1.88, "stable_charges": [0], "transition_levels": [], "formation_energy_with_fermi_level_at_valence_band_top_eV": {"0": -0.03}, "formation_energy_with_fermi_level_in_mid_gap_eV": -0.03, "growth_for_these_energies": {"favours_the_defect": "most", "chemical_potentials_from_elements_at_0_K_eV": {"Mg": -1.14, "Cd": -0.28}, "in_equilibrium_with": ["solid MgSiAs₂ from the Materials Project"]}, "opposite_growth": {"chemical_potentials_from_elements_at_0_K_eV": {"Mg": -1.14, "Cd": -0.25}, "in_equilibrium_with": ["solid CdSiAs₂ from the Materials Project"], "adds_to_formation_energy_eV": 0.03}}, "ground_state": {"method": "r²SCAN", "program": "our DFT code", "energy_above_hull_meV_per_atom": 0, "magnetic_order": "none"}, "notes_on_the_results": {"notes": ["Aligned by the mean electrostatic potential, HSE06's valence-band top lies 0.21 eV below r²SCAN's, and its conduction-band bottom 0.10 eV above r²SCAN's, whose gap is 1.57 eV with the supercell's settings. Unless it is said below, a deep level stays put while those edges move, so its depth changes by that edge's shift.", "The defect is neutral at every Fermi level, with no level in the gap.", "At a charge of 0, it has 4 As at 2.63 Å, where Cd had 4 As at 2.66 Å.", "When neutral it costs about nothing, so it mixes freely with the host."], "on_the_method": {"known_error": "This sort of defect wasn't checked systematically, but donors' levels deeper than 0.1 eV were 0.4 eV from measured ones on average, and anion vacancies' 0.6 eV; formation energies were 0.5 eV off for Schottky and Frenkel pairs, nearly all in halides, and a like calculation of neutral oxygen vacancies was 0.8 eV off."}}, "run_times": {"this_property": ["Our DFT code, r²SCAN single point (8 atoms, 4×4×4 k-mesh): 8 s on 4 vCPUs (Intel Xeon 6975P-C).", "Our DFT code, HSE06 single point with band energies (8 atoms, 4×4×4 k-mesh, bands at 4 k-points): 51 s on 16 vCPUs (Intel Xeon).", "Our DFT code, r²SCAN single point with band energies (8 atoms, 5×5×5 k-mesh, bands at 4 k-points): 10 s on 4 vCPUs (Intel Xeon Platinum 8259CL).", "Our DFT code, r²SCAN DFPT Γ-point phonons, permittivity and Born charges with their ground state (8 atoms, 75 k-points, 7×7×7 k-mesh for the density and further k-points of its own for the field's response): 2.8 min on 4 vCPUs (Intel Xeon 6975P-C).", "pydefect, finite-size charge corrections, 12 runs: 2 to 3 s each on 4 vCPUs, summing to 25 s.", "Its runs, timed or not, include those on the perfect crystal, and any on an element, but not those behind its hull of competing phases."]}}